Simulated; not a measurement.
{"formula": "SrPbHg2F8", "space_group": "I-4m2", "property": "spin–orbit splittings at the band edges", "method": {"name": "r²SCAN with spin–orbit coupling", "program": "dft", "known_error": "In our tests on 11 semiconductors with no atom heavier than tellurium, r²SCAN's split-off energies were typically 5% under the measured ones (in Carrier and Wei, arXiv:cond-mat/0403409), while its gaps are usually too narrow, and its spin splittings have had only one test against measurement (Sakano et al., arXiv:1205.3005)."}, "notes": ["The bands, and so the gap, were made self-consistent with spin–orbit coupling, with no atom moved.", "Coordinates of k are in the reciprocal axes of the conventional cell.", "The remaining notes are on the crystal's structure and ground state.", "Without spin–orbit coupling, the gap in r²SCAN of a halide of Tl or Pb is typically about 10% too narrow."], "structure": {"cell": {"a": 5.707, "c": 11.354}, "sites": [["Sr", "2a", 0, 0, 0], ["Pb", "2c", 0, 0.5, 0.25], ["Hg", "2b", 0, 0, 0.5], ["Hg", "2d", 0, 0.5, 0.75], ["F", "16j", 0.2387, 0.252, 0.624]], "relaxed_in": "r²SCAN", "starting_structure": "a calculated one from the Alexandria database"}, "values": {"r²SCAN_gap_without_the_coupling_eV": 2.72, "r²SCAN_gap_with_the_coupling_eV": 2.71, "valence_top_at": "zone-boundary point k = (0.5, 0.5, 0.5)", "conduction_bottom_at": "Γ", "valence_spin_splitting_meV": 2, "conduction_spin_splitting_meV": 0, "conduction_spin_splitting_coefficient_α_eV_Å": "under 0.05"}, "ground_state": {"method": "r²SCAN", "program": "dft", "energy_above_hull_meV_per_atom": 5, "magnetic_order": "none"}, "notes_on_the_results": {"notes": ["Without the coupling, neither edge is a threefold level that lies clear of the other bands, so no split-off energy is given.", "Spins at the valence edge: the band's two branches lie 1.6 meV apart. The edge is a valley away from the k-points at which time reversal makes them meet, so it has no linear coefficient.", "Spins at the conduction edge: the band's two branches lie within 1 meV of each other. Near Γ they have no splitting that is linear in k, or one with a coefficient under 0.05 eV Å."]}, "run_times": {"this_property": ["r²SCAN+SOC single point with band energies (12 atoms, 75 k-points, with a search for the band edges over many further k-points): 38 s on 16 vCPUs (Intel Xeon)."]}}